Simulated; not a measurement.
{"formula": "K2PbSnO4", "space_group": "Pmn2_1", "property": "relaxed structure and formation energy", "method": {"name": "r²SCAN", "program": "dft", "known_error": "On oxides and halides in our tests, it missed measured formation enthalpies by 0.07 eV per atom and volumes by 1% on average. Its competing phases and elements may have used any of our builds. Put on one zero, their energies agreed within 0.13 meV per atom in nine of ten, but about one magnetic run in fifty ended in another state."}, "notes": ["A learned potential took the relaxation's first steps, and DFT finished it. No distortion of lower symmetry was looked for, except any that an order of spins or orbitals brings, so the crystal may be unstable against one.", "The values with spin–orbit coupling rest on a further run, with no atom moved. All the others leave it out. In our tests on four compounds of Pb, formation energies lay 0.12 eV per atom below measured enthalpies on average without the coupling, and 0.03 below with it.", "The hull is built from a list of measured and predicted phases of these elements, in the same method. Most of those were relaxed by a learned potential and then loosely by DFT, which in a few left the potential's cell as it was.", "Without spin–orbit coupling, which lowers free atoms of Tl, Pb, Bi and Po, the cohesive energy is too high.", "A label such as O1 counts that element's sites, in the structure's order.", "The formation energy is relative to bcc K, fcc Pb, grey Sn and O₂ molecules.", "Our list of phases has no other structure of this formula, so none was compared.", "The gap in r²SCAN is typically 20 to 30% too narrow, by our tests.", "With spin–orbit coupling a gap in r²SCAN is usually too narrow, so it needn't be nearer the real one than the gap without."], "structure": {"cell": {"a": 8.324, "b": 6.84, "c": 5.642}, "sites": [["K", "4b", 0.242, 0.1762, 0], ["Pb", "2a", 0, 0.7102, 0.0055], ["Sn", "2a", 0, 0.3564, 0.53], ["O", "2a", 0, 0.4116, 0.8782], ["O", "2a", 0, 0.6185, 0.3809], ["O", "4b", 0.2, 0.2136, 0.4779]], "relaxed_in": "r²SCAN", "before_relaxation": {"source": "a calculated one from the Alexandria database", "space_group": "Pmn2_1", "cell": {"a": 8.34, "b": 7.023, "c": 5.803}, "sites": [["K", "4b", 0.2453, 0.1752, 0], ["Pb", "2a", 0, 0.693, 0.0069], ["Sn", "2a", 0, 0.3502, 0.5281], ["O", "2a", 0, 0.3986, 0.8723], ["O", "2a", 0, 0.6095, 0.3816], ["O", "4b", 0.2023, 0.2098, 0.4714]]}}, "values": {"formation_energy_eV_per_atom": -1.592, "energy_above_hull_meV_per_atom": 70, "cohesive_energy_eV_per_atom": 3.98, "band_gap_eV": 3.0, "gap_is_direct": false, "least_direct_gap_eV": 3.02, "density_g_per_cm3": 4.84, "volume_Å3_per_atom": 20.08, "magnetic_order": "none", "formation_energy_with_spin_orbit_eV_per_atom": -1.56, "band_gap_with_spin_orbit_eV": 2.86, "least_direct_gap_with_spin_orbit_eV": 2.88, "dimensions_of_bonding": 3, "is_polar": true, "nearest_neighbours_Å": {"Sn–O": 1.95, "Pb–O": 2.17, "K–O": 2.65}, "neighbours": {"K": "5 O at 2.65 to 2.98 Å", "Pb": "4 O (1 at 2.17, 1 at 2.21 and 2 at 2.56 Å, the nearest two 93° apart) [PbO₄, with angles of 93, 97, 100 and 155°]", "Sn": "4 O (2 at 1.95, 1 at 1.98 and 1 at 2.00 Å) [SnO₄ tetrahedron, angles 104 to 117°]", "O1": "1 Sn at 2.00 Å, 1 Pb at 2.17 Å (Sn–O–Pb 120°) and 2 K at 2.67 Å", "O2": "1 Sn at 1.98 Å, 1 Pb at 2.21 Å (Sn–O–Pb 132°) and 2 K at 2.65 Å", "O3": "1 Sn at 1.95 Å, 1 Pb at 2.56 Å and 3 K (1 at 2.71, 1 at 2.73 and 1 at 2.98 Å)"}, "shortest_distances_of_other_pairs_Å": {"K–Sn": 3.55, "K–Pb": 3.61, "Pb–Sn": 3.61, "K–K": 3.71}, "lowest_mixture_of_other_formulas": [{"formula": "K2Pb2O3", "space_group": "I2_13", "share_of_atoms": 0.438, "formation_energy_eV_per_atom": -1.42, "structure_is_from": "the Materials Project"}, {"formula": "K2Sn3O7", "space_group": "Pnma", "share_of_atoms": 0.375, "formation_energy_eV_per_atom": -1.886, "structure_is_from": "the Materials Project"}, {"formula": "K2SnO3", "space_group": "Pnma", "share_of_atoms": 0.188, "formation_energy_eV_per_atom": -1.781, "structure_is_from": "the Materials Project"}], "energy_above_that_mixture_meV_per_atom": 70}, "notes_on_the_results": {"notes": ["Through its 4 O, Pb shares corners with 4 Sn. Through its 4 O, Sn shares corners with 4 Pb. That count leaves out K.", "No moments survive from a start with parallel spins.", "The band gap is indirect, from a point near k = (0.5, 0.43, 0.34) to the zone-boundary point k = (0.5, 0.5, 0). The least direct gap lies at the zone-boundary point k = (0.5, 0.5, 0). Here k is in the reciprocal axes of the conventional cell."]}, "run_times": {"relaxation_and_ground_state": ["The learned potential PET-MAD, first guess at the structure, which DFT may not use (16 atoms): 13 s on 4 vCPUs (Intel Xeon).", "r²SCAN single point, 3 runs (16 atoms): from 17 s (24 k-points) to 44 s (120 k-points) on 4 vCPUs (Intel Xeon), summing to 91 s.", "r²SCAN relaxation (16 atoms, 36 k-points, 5 steps): 33 s on 4 vCPUs (Intel Xeon).", "r²SCAN single point with band energies, 2 runs (16 atoms, 36 k-points): 17 s (bands at 40 k-points) and 25 s (bands at 57 k-points) on 16 vCPUs (Intel Xeon).", "r²SCAN single point with band energies, 3 runs (16 atoms, 36 k-points): from 27 s (bands at 12 k-points) to 45 s (bands at 30 k-points) on 4 vCPUs (Intel Xeon), summing to 1.8 min.", "r²SCAN+SOC single point with band energies, 2 runs (16 atoms, 24 k-points): 19 s (bands at 14 k-points) and 20 s (with a search for the band edges over many further k-points) on 16 vCPUs (Intel Xeon).", "Together these used 38 vCPU-minutes."]}}